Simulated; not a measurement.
{"formula": "K4OI2", "space_group": "I4/mmm", "property": "electric field gradients and quadrupole couplings", "method": {"name": "r²SCAN+rVV10", "program": "dft", "known_error": "In our tests on 74 crystals, 83 quadrupole couplings of various elements lay typically 10% from the measured ones, and within 25% four times in five, though small ones can be far off."}, "notes": ["The gradients are for atoms at rest. Vzz is the tensor's principal value of largest size. A coupling is the size of eQVzz/h, for the isotope's tabulated quadrupole moment Q (Stone, IAEA, INDC(NDS)-0833, 2021). A site's number counts its element's sites in the structure's order.", "Spin–orbit coupling is left out, which can move the gradients at and beside I. In our tests it moved some heavy elements' by next to nothing, and Bi's in Bi₂Se₃ by over half.", "The remaining notes are on the crystal's structure and ground state.", "The gap in r²SCAN+rVV10 is typically 20 to 30% too narrow, by our tests."], "values": {"sites": {"K1": {"Vzz_1e21_V_per_m2": -8.54, "asymmetry": 0.04, "isotope": "39K", "quadrupole_coupling_size_MHz": 12.5, "highest_NQR_line_MHz": 6.23}, "K2": {"Vzz_1e21_V_per_m2": -4.42, "asymmetry": 0.0, "isotope": "39K", "quadrupole_coupling_size_MHz": 6.44, "highest_NQR_line_MHz": 3.22}, "O": {"Vzz_1e21_V_per_m2": 0.41, "asymmetry": 0.0, "isotope": "17O", "quadrupole_coupling_size_MHz": 0.256, "highest_NQR_line_MHz": 0.077}, "I": {"Vzz_1e21_V_per_m2": -1.94, "asymmetry": 0.0, "Vzz_axis": "along c (towards a neighbouring K)", "isotope": "127I", "quadrupole_coupling_size_MHz": 32.3, "highest_NQR_line_MHz": 9.68}}}, "structure": {"cell": {"a": 5.215, "c": 17.321}, "sites": [["K", "4c", 0, 0.5, 0], ["K", "4e", 0, 0, 0.1478], ["O", "2a", 0, 0, 0], ["I", "4e", 0, 0, 0.3527]], "relaxed_in": "r²SCAN+rVV10", "starting_structure": "a calculated one from the Materials Project"}, "ground_state": {"method": "r²SCAN+rVV10", "program": "dft", "energy_above_hull_meV_per_atom": 0, "magnetic_order": "none"}, "notes_on_the_results": {"notes": ["By Löwdin's projections, I's p orbital along the axis of Vzz holds 1.91 electrons, and the two across it 1.90 each on average. These counts move charge from anions to cations, so they compare only between sites with like neighbours, and to about 0.03 electron. In our tests an imbalance of under 0.2 electron followed the gradient poorly."]}, "run_times": {"this_property": ["r²SCAN+rVV10 single point with electric field gradients (7 atoms, 147 k-points): 10 s on 4 vCPUs (AMD EPYC).", "r²SCAN+rVV10 single point (7 atoms, 147 k-points): 20 s on 4 vCPUs (Intel Xeon).", "Together these used 2.0 vCPU-minutes."]}}